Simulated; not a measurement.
{"formula": "MgFe6Al6", "space_group": "Immm", "property": "plasma frequency and Fermi velocity", "method": {"name": "r²SCAN", "program": "The DFT code and BoltzTraP2 26.3.1", "known_error": "In our tests on 28 metals, its plasma frequencies missed the measured ones by 13% in the median and were mostly too high, most of all in the magnets Fe and FeSn, at 1.7 and 2.6 times the measured."}, "notes": ["BoltzTraP2 interpolated the bands from 684 irreducible k-points. The sums over the Fermi surface are at 300 K, without spin–orbit coupling. The plasma frequency is Drude's, unscreened. All electrons are taken to have one mean free path λ, which isn't calculated. Correlations that make electrons heavier are left out.", "These are the figures of the magnetic order that is given, and can change much with that order.", "The remaining notes are on the crystal's structure and ground state.", "r²SCAN puts the magnetic metals Cr, Fe and Co too low in energy beside many of their compounds, so one that has been made can seem unstable, most of all where that element is among its competing phases.", "r²SCAN can give a metal moments that are too large, or that the real one lacks, and can choose the wrong order."], "structure": {"cell": {"a": 4.953, "b": 8.467, "c": 8.572}, "sites": [["Mg", "2a", 0, 0, 0], ["Fe", "4h", 0, 0.2586, 0.5], ["Fe", "8k", 0.25, 0.25, 0.25], ["Al", "4g", 0, 0.3287, 0], ["Al", "4i", 0, 0, 0.343], ["Al", "4j", 0.5, 0, 0.1844]], "relaxed_in": "r²SCAN", "starting_structure": "a calculated one from the Alexandria database"}, "values": {"plasma_frequency_eV": 2.77, "rms_fermi_velocity_1e5_m_per_s": 3.7, "resistivity_times_mean_free_path_1e-16_ohm_m2": 25.4, "lowest_plasma_frequency_eV": 2.11, "highest_plasma_frequency_eV": 3.74, "resistivity_times_mean_free_path_along_best_axis_1e-16_ohm_m2": 16.2, "resistivity_times_mean_free_path_along_worst_axis_1e-16_ohm_m2": 35.8}, "ground_state": {"method": "r²SCAN", "program": "dft", "energy_above_hull_meV_per_atom": 15, "magnetic_order": "antiferromagnetic"}, "notes_on_the_results": {"notes": ["The plasma frequency is 3.74 eV along b, 2.14 along c and 2.11 along a, with a root mean square of 2.77. On their own k-mesh, these sums have 0.30 states per eV and atom at the Fermi level.", "The resistivity times λ is 16.2 × 10⁻¹⁶ Ω m² along b, 35.4 along c and 35.8 along a, with a harmonic mean of 25.4."]}, "run_times": {"this_property": ["r²SCAN single point with band energies, 8 runs (26 atoms, 250 k-points, spin-polarised): from 42 s (bands at 48 k-points) to 1.7 min (bands at 320 k-points) on 16 vCPUs (AMD EPYC), summing to 9.8 min.", "BoltzTraP2, band interpolation and Boltzmann transport, 4 runs (26 atoms, 18 bands): from 4 s (48 irreducible k-points) to 6 s (684 irreducible k-points) on 4 vCPUs (Intel Xeon), summing to 19 s.", "Together these used 2.6 vCPU-hours."]}}